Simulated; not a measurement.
{"material": "A free film of monoclinic (P2₁/c) HfO2 with (-101) faces, 8 layers of cations thick, at its crystal's own lattice, with 1 × (O added as a peroxide) on each face of the cell", "series": ["A free film of monoclinic (P2₁/c) HfO2 with (-101) faces, 8 layers of cations thick, at its crystal's own lattice, with both faces ended alike. What changes is the ending.", "A free film of HfO2 with faces that come from the fluorite cube's {110}, 8 layers of cations thick, at its crystal's own lattice, with 1 × (O added as a peroxide) on each face of the cell. What changes is the phase and its face.", "A free film of a compound in the phase monoclinic (P2₁/c) with (-101) faces, 8 layers of cations thick, at its crystal's own lattice, with 1 × (O added as a peroxide) on each face of the cell. What changes is the compound.", "A free film of monoclinic (P2₁/c) HfO2 with (-101) faces, 8 layers of cations thick, at its crystal's own lattice, with n × (O added as a peroxide) on each face of the cell. What changes is the number n."], "method": "Plane-wave PAW DFT in VASP 6.6.1, with static nuclei and a 600 eV cutoff, on a neutral periodic film of Hf16O34 with 14 Å of vacuum and a dipole correction. It was cut from the crystal's r²SCAN+rVV10 structure (indexed on a cell of 5.087, 5.183 and 5.249 Å at 90.0°, 99.3° and 90.0°), with a face of 5.183 × 6.693 Å at 90.0°. Energies are on a 2×1 k-mesh that is shifted off Γ. Levels are on a 2×2 one with Γ, which can miss a band's edge, and so are HSE06's energies, as differences from r²SCAN+rVV10's. One-shot HSE06 is HSE06's energy and levels on r²SCAN+rVV10's orbitals, without self-consistency. There is no vibrational energy, substrate or electrode. The learned potential PET-MAD, with an electrostatic term of ours, relaxed 520 arrangements of a face on 2 cuts of the crystal, with the inside held, and then 64 whole films. It also relaxed 7 starts made from the forms that like films take at another thickness or strain, in a smaller cell or in a like compound. With steps from PET-MAD, r²SCAN+rVV10 relaxed 3 structures, and this is the lowest that keeps the phase. The others ended +0.02 and +0.09 eV from it. No larger cell was searched, and no other phase unless this film or a like one fell into it. Every atom was free, with no symmetry. The other functionals' values are single points on that structure and on its crystal's. By our own marks, a film keeps its phase if at most a twentieth of its middle layers' bonds break, as few are new, and as vectors they lie within 0.42 Å of the crystal's on average. A bond that moves by over 1.2 Å counts as broken.", "known_errors": ["We have no measured energy for this sort of ending.", "The crystals' ionisation energies in HSE06, one-shot or self-consistent, against 9 from photoemission on oxides and GaN: 7% off on average (our mark is 10%), and 3 are too large in size; the changes between them are 71% off (mark 50%), and 24 of 27 go the right way. This missed our marks.", "A search with twice the effort, from another seed, found a lower form, by over 0.02 J/m², in 3 of 34 films with an ending or moved ions that keep their phase. The largest gain was 0.09 J/m², or 8% of their mean surface energy.", "The records give the forms so found, but a film with no such start may have missed as much.", "In PBEsol, Quantum ESPRESSO's energies for each area differ from VASP's by 1.1% on average, in 82 of our bare films.", "On average over the 348 of our bare HfO2 films that had both, one-shot HSE06 differs from self-consistent HSE06 by 0.3% in the energy for each area, +0.05 eV (+0.6%) in the ionisation energy and +0.13 eV (+2.5%) in the gap.", "Another code, our DFT code, with its own PAW files, puts the polar, antipolar and tetragonal crystals' r²SCAN+rVV10 energies over the monoclinic's within 2.1 meV per cation of VASP's, and within 3.5%."], "thickness_at_the_crystal's_density_nm": 1.57, "r²SCAN+rVV10_phase": "Of the 78 bonds that its middle has as cut, it has broken 0, and it has made 0 new. As vectors they lie 0.07 Å from the crystal's. The coordination there is 6.7. So it keeps its phase.", "energies": {"about": "The film's energy over that of its crystal and the gases, for the area of its two faces, so it's their mean. The cell takes up 1 O2, as free molecules at 0 K.", "surface_energy_J_per_m2": {"r²SCAN+rVV10": 1.886, "r²SCAN": 1.659, "PBEsol": 1.487, "LDA": 1.62, "one-shot HSE06": 1.533, "HSE06": 1.524, "spread_as_percent_of_the_main_value": 21}, "the_compound's_usual_phase": "monoclinic (P2₁/c)", "the_film's_energy_over_that_phase's_crystal_and_the_gases_meV_per_cation": {"r²SCAN+rVV10": 510.5, "r²SCAN": 449.0, "PBEsol": 402.3, "LDA": 438.3, "one-shot HSE06": 415.0, "HSE06": 412.4}, "coverage": "2.88 × (O added as a peroxide) per nm²", "energy_of_the_change_from_the_bare_film_eV": {"for": "each (O added as a peroxide)", "r²SCAN+rVV10": 0.078, "r²SCAN": 0.094, "PBEsol": -0.019, "LDA": -0.203, "one-shot HSE06": 0.131, "HSE06": 0.123, "methods_agree_on_the_sign": "no"}}, "r²SCAN+rVV10_stress": {"about": "The film's stress beyond its crystal's, as the mean of its two faces. It's positive where a face would shrink, and x is along the cell's first axis.", "surface_stress_N_per_m": {"xx": 0.27, "yy": 2.58, "xy": 0.0}}, "levels_eV": {"the_top's_vacuum_over_the_bottom's": {"r²SCAN+rVV10": 0.0, "r²SCAN": 0.0, "PBEsol": 0.0, "LDA": 0.0, "HSE06": 0.0}, "about_the_edges": "Against the vacuum beside each face. The film's own edges are its last filled and first empty levels, wherever in the film they lie. The crystal's edges are those of the bulk, placed by the mean potential at the middle layers' cations, so they leave out surface states and confinement.", "the_film's_own_edges": {"r²SCAN+rVV10": {"top": {"ionisation_energy": 7.33, "electron_affinity": 3.68}, "bottom": {"ionisation_energy": 7.33, "electron_affinity": 3.68}, "gap": 3.65}, "one-shot HSE06": {"top": {"ionisation_energy": 8.19, "electron_affinity": 3.21}, "bottom": {"ionisation_energy": 8.19, "electron_affinity": 3.2}, "gap": 4.99}, "HSE06": {"top": {"ionisation_energy": 8.21, "electron_affinity": 3.37}, "bottom": {"ionisation_energy": 8.21, "electron_affinity": 3.37}, "gap": 4.83}}, "the_crystal's_edges": {"r²SCAN+rVV10": {"top": {"ionisation_energy": 8.37, "electron_affinity": 3.81}, "bottom": {"ionisation_energy": 8.37, "electron_affinity": 3.81}, "gap": 4.55}, "one-shot HSE06": {"top": {"ionisation_energy": 9.11, "electron_affinity": 3.35}, "bottom": {"ionisation_energy": 9.1, "electron_affinity": 3.35}, "gap": 5.76}, "HSE06": {"top": {"ionisation_energy": 9.18, "electron_affinity": 3.52}, "bottom": {"ionisation_energy": 9.18, "electron_affinity": 3.52}, "gap": 5.66}}, "change_in_the_crystal's_ionisation_energy_from_the_bare_film_as_the_faces'_mean": {"r²SCAN+rVV10": 1.33, "one-shot HSE06": 1.32, "HSE06": 1.44, "methods_agree_on_the_sign": "yes"}, "a_triplet's_energy_over_this_state_in_r²SCAN+rVV10": "about 3.4. "}, "r²SCAN+rVV10_structure": {"about": "Coordinations are Hoppe's effective ones, with their weighted bond lengths. An anion's charge is Bader's, with its hydrogens'. A face's anions are those down to 1.2 Å under its outer layer of cations.", "space_group_within_0.05_A": "P2_1", "its_cut_leaves_two_like_faces": true, "the_crystal": {"coordination": 6.8, "bond_A": 2.125, "bader_charge_e": 2.65, "anions": ["4 O on 3 cations at 2.08 Å, -1.30 e", "4 O on 4 cations at 2.19 Å, -1.35 e"]}, "layers_of_cations_from_the_top": {"coordination": [5.6, 6.8, 6.7, 6.8, 6.8, 6.7, 6.8, 5.6], "bond_A": [2.077, 2.124, 2.127, 2.125, 2.125, 2.127, 2.125, 2.076], "bader_charge_e": [2.59, 2.65, 2.65, 2.65, 2.65, 2.65, 2.65, 2.59]}, "spacings_between_them_A": [1.826, 2.024, 1.988, 1.967, 1.988, 2.024, 1.826], "their_changes_from_the_crystal's_percent": [-7.2, 2.8, 1.0, -0.1, 1.0, 2.8, -7.3], "each_face's_anions_and_any_foreign_ones_inside": {"top": ["4 O on 3 cations at 2.09 Å, -1.30 e", "1 O of a peroxide on 1 cation at 1.98 Å, -0.56 e", "1 O of a peroxide on 2 cations at 2.23 Å, -0.70 e"], "bottom": ["4 O on 3 cations at 2.09 Å, -1.30 e", "1 O of a peroxide on 1 cation at 1.98 Å, -0.56 e", "1 O of a peroxide on 2 cations at 2.23 Å, -0.70 e"]}, "cell_A": [[5.183, 0.0, 0.0], [0.0, 6.693, 0.0], [0.0, 0.0, 31.5]], "fractional_positions": {"O": "0.9694 0.9590 0.7786; 0.8849 0.7816 0.7551; 0.7721 0.3783 0.7221; 0.2493 0.3343 0.7166; 0.2062 0.8863 0.6968; 0.6887 0.0533 0.6834; 0.7526 0.6451 0.6624; 0.2644 0.5753 0.6522; 0.3211 0.1512 0.6321; 0.8289 0.3226 0.6223; 0.7599 0.9018 0.5981; 0.2447 0.8333 0.5900; 0.1710 0.4141 0.5661; 0.6692 0.5798 0.5594; 0.7443 0.1630 0.5355; 0.2594 0.0925 0.5276; 0.3353 0.6747 0.5030; 0.8354 0.8397 0.4970; 0.7594 0.4219 0.4724; 0.2444 0.3514 0.4644; 0.1691 0.9346 0.4406; 0.6710 0.1004 0.4339; 0.7446 0.6812 0.4100; 0.2599 0.6127 0.4019; 0.3288 0.1920 0.3777; 0.8211 0.3633 0.3679; 0.7642 0.9392 0.3478; 0.2526 0.8693 0.3376; 0.1882 0.4612 0.3165; 0.7058 0.6281 0.3032; 0.7491 0.1804 0.2834; 0.2721 0.1362 0.2779; 0.3848 0.7330 0.2449; 0.4690 0.5555 0.2214", "Hf": "0.9822 0.1043 0.7239; 0.0319 0.5991 0.7092; 0.5420 0.3463 0.6691; 0.4627 0.8654 0.6481; 0.9608 0.6061 0.6023; 0.0423 0.1277 0.5863; 0.5433 0.8685 0.5399; 0.4614 0.3859 0.5225; 0.9614 0.1285 0.4775; 0.0433 0.6459 0.4600; 0.5423 0.3868 0.4137; 0.4607 0.9084 0.3976; 0.9626 0.6491 0.3519; 0.0418 0.1682 0.3309; 0.5318 0.9154 0.2908; 0.4820 0.4102 0.2761"}}, "run_times": ["a crystal's r²SCAN+rVV10 relaxation in VASP, with steps from PET-MAD (12 atoms): 473 s on 16 vCPUs (AMD EPYC).", "a search of the faces with the learned potential PET-MAD, 7 runs (48 to 50 atoms): 101 to 265 s each on 16 vCPUs (AMD EPYC, Intel Xeon).", "a film's r²SCAN+rVV10 relaxation in VASP, with steps from PET-MAD, 4 runs (48 to 50 atoms): 478 to 1,026 s each on 16 vCPUs (AMD EPYC, Intel Xeon).", "relaxations with the learned potential PET-MAD, 5 runs (48 to 50 atoms): 18 to 50 s each on 8 vCPUs (AMD EPYC, Intel Xeon).", "a film's single points in VASP, in r²SCAN+rVV10, r²SCAN, PBEsol and the LDA, with Bader's charges by critic2, 2 runs (48 to 50 atoms): 644 to 663 s each on 16 vCPUs (AMD EPYC).", "a film's r²SCAN+rVV10 single point in VASP, as a triplet (50 atoms): 1,968 s on 16 vCPUs (AMD EPYC).", "a film's one-shot HSE06 single point in VASP, after one in r²SCAN+rVV10, 2 runs (48 to 50 atoms): 652 to 850 s each on 16 vCPUs (AMD EPYC).", "a film's HSE06 single point in VASP, after one in r²SCAN+rVV10, 2 runs (48 to 50 atoms): 3,640 to 3,932 s each on 32 vCPUs (AMD EPYC).", "a crystal's single points in VASP, in r²SCAN+rVV10, r²SCAN, PBEsol and the LDA, with Bader's charges by critic2 (12 atoms): 165 s on 8 vCPUs (Intel Xeon).", "a crystal's one-shot HSE06 single point in VASP, after one in r²SCAN+rVV10, 2 runs (12 atoms): 103 to 135 s each on 8 vCPUs (AMD EPYC, Intel Xeon).", "a crystal's HSE06 single point in VASP, after one in r²SCAN+rVV10 (12 atoms): 998 s on 16 vCPUs (AMD EPYC).", "a crystal's single points in VASP, in r²SCAN+rVV10, r²SCAN, PBEsol and the LDA, with Bader's charges by critic2 (12 atoms): 176 s on 16 vCPUs (AMD EPYC).", "a crystal's HSE06 single point in VASP, after one in r²SCAN+rVV10 (12 atoms): 583 s on 32 vCPUs (AMD EPYC).", "a molecule's r²SCAN+rVV10 relaxation in VASP, with steps from PET-MAD, and its single points in the other functionals (2 atoms): 832 s on 16 vCPUs (AMD EPYC)."]}